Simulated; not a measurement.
{"formula": "ZnSnO3", "space_group": "R3c", "property": "point defect", "of": {"defect": "Sn vacancy"}, "method": {"name": "r²SCAN supercell at one k-point, searched from several starting structures in PBEsol, corrected for its size, and set against HSE06's band edges", "program": "VASP 6.6.1, with our DFT code for the band edges and the permittivity, and pydefect 0.10.1 for the correction", "known_error": "This sort of defect wasn't checked systematically, but donors' levels deeper than 0.1 eV were 0.4 eV from measured ones on average, and anion vacancies' 0.6 eV, and localised holes were up to 0.8 eV too deep; formation energies were 0.5 eV off for Schottky and Frenkel pairs, nearly all in halides, and a like calculation of neutral oxygen vacancies was 0.8 eV off."}, "notes": ["Charges from +4 to −4 were calculated, in a supercell of 80 atoms whose images lie 10.5 Å apart. There, at one mean-value k-point, away from Γ, VASP relaxed 77 defect structures with PBEsol, and then, with r²SCAN, the best at each charge that the defect held. A relaxation stops, often at its first step in the second functional, once it is predicted to gain under 4 meV more in the first or 8 meV in the second, and that gain is counted. One that runs out of steps may have up to 50 meV left. The size correction (after Kumagai and Oba) uses a static permittivity of 13 to 22 by axis.", "At a charge of −2 or above, the vacancy's holes can bond the anions around it in many ways. So further starting structures brought those anions together, or moved one towards the empty site. The most promising new structures, if any, were also relaxed in r²SCAN, and count where it finds them clearly lower. A still lower one isn't ruled out.", "O₂ is taken as no richer than at 1000 K and 1 bar, and all else is at 0 K.", "The remaining notes are on the crystal's structure and ground state.", "The gap of an oxide of Zn, Cd, In or tetravalent Sn in r²SCAN is often half the real one."], "caution": "Some of these results are doubtful; see the notes after them.", "values": {"host_band_gap_eV": 3.14, "stable_charges": null, "transition_levels": [{"charges": "+2/+1", "above_valence_band_eV": null, "below_conduction_band_eV": null}, {"charges": "+1/0", "above_valence_band_eV": null, "below_conduction_band_eV": null}, {"charges": "0/-3", "above_valence_band_eV": null, "below_conduction_band_eV": null}, {"charges": "-3/-4", "above_valence_band_eV": null, "below_conduction_band_eV": null}], "formation_energy_with_fermi_level_at_valence_band_top_eV": {"+2": null, "+1": 5.62, "0": 7.25, "-1": null, "-3": null, "-4": null}, "formation_energy_with_fermi_level_in_mid_gap_eV": null, "growth_for_these_energies": {"favours_the_defect": "most", "chemical_potentials_from_elements_at_0_K_eV": {"Sn": -3.41}, "in_equilibrium_with": ["the phases into which the crystal would decompose, in its place", "O₂ gas at 1000 K and 1 bar", "solid SnO₂ from the Materials Project"]}, "opposite_growth": {"chemical_potentials_from_elements_at_0_K_eV": {"Sn": 0.0}, "in_equilibrium_with": ["the phases into which the crystal would decompose, in its place", "elemental Sn"], "adds_to_formation_energy_eV": 3.41}, "unpaired_electrons": {"+2": 0, "+1": 1, "0": 2, "-3": null, "-4": null}, "capture_of_a_carrier": {"charge_before": 0, "captures": "hole", "zero_phonon_line_eV": 1.63, "relaxation_energy_eV": 0.67, "mean_phonon_energy_meV": null, "huang_rhys_factor": null, "classical_barrier_to_nonradiative_capture_eV": null, "emission_peak_if_radiative_eV": 0.96, "emission_width_at_300_K_eV": 0.46}}, "structure": {"cell": {"a": 5.27, "c": 14.02}, "sites": [["Zn", "6a", 0, 0, 0], ["Sn", "6a", 0, 0, 0.2179], ["O", "18b", 0.0358, 0.3569, 0.2876]], "relaxed_in": "r²SCAN", "starting_structure": "a calculated one from the Materials Project"}, "ground_state": {"method": "r²SCAN", "program": "our DFT code", "energy_above_hull_meV_per_atom": 32, "magnetic_order": "none"}, "notes_on_the_results": {"notes": ["Aligned by the mean electrostatic potential, HSE06's valence-band top lies 0.94 eV below r²SCAN's, and its conduction-band bottom 0.19 eV above r²SCAN's, whose gap is 2.01 eV with the supercell's settings. These values leave out spin–orbit coupling, which hardly changes the ground state's gap. Unless it is said below, a deep level stays put while those edges move, so its depth changes by that edge's shift.", "The level (0/−3) isn't settled, since if the localised hole comes out too deep, it comes out too near the valence band. At the level (−3/−4) the hole is localised on a single O (one with 1 Sn and 2 Zn neighbours). Its energy is taken from the orbital that it empties, in the distorted cell with that orbital filled, since r²SCAN would spread it out, and moves with the valence-band top from r²SCAN to HSE06.", "At a charge of −4, its 6 nearest O (at first 2.04 to 2.10 Å away) move about 0.15 Å outwards. At a charge of 0, with two unpaired electrons and 74% of the atoms' spin on two O, one O atom nearby moves 1.8 Å, into the empty site, and then has 1 O at 1.28 Å. At a charge of +1, with one unpaired electron and 70% of the atoms' spin on two O, one O atom nearby moves 2.0 Å, into the empty site, and then has 2 O at 1.34 to 1.41 Å. At a charge of +3, with one unpaired electron and 66% of the atoms' spin on five O and one Zn, one O atom nearby moves 2.0 Å, into the empty site, and then has 2 O at 1.36 to 1.40 Å. At a charge of −3 the defect has the localised hole. 73% of its orbital is on one O, with 10% on another O nearby. The first O's 2 bonds to Zn, of 1.88 to 2.02 Å, lengthen by between 0.07 and 0.12 Å, and its bond to Sn, of 1.98 Å, lengthens by 0.10 Å.", "At a charge of +4 it or the atoms near it can rearrange, but the best such structure that was found seems to miss being stable by 0.06 eV (which isn't settled) where it comes nearest: one O atom nearby moves 2.0 Å, into the empty site, and then has 1 O at 1.31 Å, while one other O atom moves 1.5 Å towards the site, and 4 atoms have between them formed 2 O–O bonds of 1.30 Å.", "These energies put the crystal 32 meV per atom above its competing phases of other formulas, so it is taken as level with them, which narrows the chemical potentials' range or fixes them.", "At a charge of 0 the defect can capture a hole from the valence-band top, which frees 1.63 eV. The atoms then move, and give 0.67 eV to phonons, so the emission peaks at 0.96 eV. Of that relaxation, 0.23 eV is the correction for the cell's size, mostly for the ions' polarisation beyond it. The motion and its forces are only those within the cell. By the forces that set off that motion, the phonons' mean energy is 31 meV, and so the Huang–Rhys factor is 21. That makes the band 0.34 eV wide at half its height in the cold, and 0.46 eV at 300 K. The two states' parabolas cross 0.34 eV up, which is the classical barrier to capture without light. Any error in HSE06's gap passes into these energies. The atoms' path between the two charges isn't known, so the phonons' energy, the Huang–Rhys factor and the barrier can't be trusted. The hole is taken from its band's edge, though by this method it first traps itself in this crystal, by 0.37 eV, which would lower the zero-phonon line by as much. In our tests in GaN, this method's emission peaks were 0.15 to 0.9 eV too low.", "This method gives each carrier all of its band edge's move from r²SCAN to HSE06, or none of it, though a carrier may really take a part. Carriers that several atoms near the defect share are given none, which may leave the calculated state too low at a charge of +4, +3, +2, +1 and −2. So the energy at a charge of +4, +3, +2 or −2 turns on that, and isn't settled. That leaves the list of stable charges and the level (+3/+1) unsettled.", "At a charge of +3, but for the move of the valence-band top to HSE06's, holes are bound hardly more deeply than in the perfect crystal, if at all, and may lie on the host. So that charge isn't counted. The closed shell at a charge of +2 came out unstable beside a stable open one, from whose structure it wasn't started. So a lower form or spin of it may have been missed, and its energy and levels aren't settled. That charge may be the lowest in mid-gap, so the energy there isn't settled. With the Fermi level at the conduction-band bottom, Zn on Sn's site and a distant vacancy of Zn together seem to cost less, so there this vacancy may turn into such a pair. By this method a hole also traps itself in the perfect crystal, by 0.37 eV, so no more than the rest of its depth binds it to the defect. Whether a charge more positive than +2 is stable isn't known, since that turns on an energy that this method can't give.", "These numbers aren't settled, and are only for information. The charges that came out stable are +3, +1, 0, −3 and −4. In mid-gap the formation energy came out at 7.19 eV.", "The size correction reaches 3.9 eV, so the energy at a charge of −4 is less sure. Its structure at a charge of +2 isn't described here, and may differ by bonds that are broken or made. Each charge's spin was chosen at a k-point that splits degenerate levels, and in PBEsol unless another came close there, so a higher one may be the true one. Only the nearest neighbours are listed, so longer bonds may be left out. HSE06 often makes so wide a gap too narrow, by a few tenths of an eV or, in the widest, by over 2 eV, so levels may lie further from one edge or both than is given, and one just inside the true gap may be missed. The edges' error also passes into the formation energies of charged states, and of those with a shallow or localised carrier.", "Separate calculations, on this crystal or similar ones, suggest that, at a charge of −1, −2, −3 or −4, the vacancy may have a lower structure than this search found, in which an atom of another element has left its own site for the empty one. So the values that this is estimated to change most aren't given, and others may be off by some tenths of an eV. The other values and notes are for the structures that were found, which may persist behind a barrier that wasn't calculated.", "The remaining notes are on the crystal's structure and ground state.", "Only estimates put some other structures of this formula higher, so one may still be lower. They rest partly on a stored DFT result in VASP's r²SCAN+rVV10, shifted by a fit to the scale of our DFT code's r²SCAN, and partly on a structure that a learned potential relaxed, and DFT didn't."]}, "run_times": {"this_property": ["Our DFT code, r²SCAN single point (10 atoms, 108 k-points): 4 s on 4 vCPUs (AMD EPYC).", "Our DFT code, HSE06 single point (10 atoms, 108 k-points): 14 s on 16 vCPUs (Intel Xeon).", "Our DFT code, r²SCAN single point with band energies (10 atoms, 196 k-points, bands at 4 k-points): 5 s on 4 vCPUs (AMD EPYC).", "Our DFT code, r²SCAN DFPT Γ-point phonons, permittivity and Born charges with their ground state (10 atoms, 5×5×5 k-mesh, further k-points of its own for the field's response): 28 s on 16 vCPUs (AMD EPYC).", "pydefect, finite-size charge corrections, 86 runs: 2 to 3 s each on 4 vCPUs, summing to 3.0 min.", "Its runs, timed or not, include those on the perfect crystal, and any on an element, but not those behind its hull of competing phases."]}}